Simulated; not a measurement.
{"material": "Ir(111) on Si₃N₄(10−10) (α-silicon nitride structure)", "family": "metal films on covalent crystals", "design": {"metal": "Ir(111)", "substrate": "alpha-Si3N4(10-10)"}, "interface": "Ir(111) on Si₃N₄(10−10) (α-silicon nitride structure)", "metal_structure": "fcc", "model": "A clean film on a clean face, at 0 K. It is strained to a common cell with at least six of its atoms to a layer, and never to a smaller one or a multiple of that, even where the two lattices match, so it usually meets the face at many different sites. The work of adhesion is the work to part them, or twice the metal's surface energy if that is less. The contact angle follows from it by the Young–Dupré equation.", "method": "r²SCAN+rVV10 with PAW, in the DFT code. The learned potential PET-MAD searched for the face's reconstruction and the film's placing, and DFT relaxed the lowest that it found, with the ceramic's lower half held and the film's outer layers rigid. There is no dipole correction. The search had left different reconstructions on the slab's top and its underside, and the film was laid on each. The first is the top's, and the second is the underside's, copied to the top. The work is counted from the more stable interface, which is the first, to the lower of the two bare slabs and of the two free films. The structures, the distances and the work before the sides relax are that interface's. The ceramic's surface energy is that of a slab with the lower of those two reconstructions on both sides, by r²SCAN+rVV10, with its own PAW datasets and a smooth cutoff centred on 510 eV. Each material's crystal, the ceramic's surface energy and the metal's were calculated once beforehand, and aren't among this design's timed runs. The crystals are from the DFT code, and a surface energy whose method isn't given above is from the DFT code.", "check_against_measurements": {"summary": "This method failed its check. The work of adhesion was compared with published wetting, mostly read at second hand. Nearly all is of liquid drops, whose works were divided by 0.78, the median ratio of the liquids' measured tensions to the calculated surface energies. On 27 pairs, changes were 0.65 J/m² off, where 0.45 was allowed and predicting none gives 0.61, and the values were 0.7 J/m² too high on average, perhaps because the measured faces were oxidised. Changes of metal on one crystal were 0.44 off, against 0.70, and changes of crystal 0.92, against 0.36. The angle was not scored, and the height and the barrier are unchecked. Only six of the listed crystals were compared, and no film of Sb, Bi or a compound.", "properties": {}}, "caution": "Some of these results are doubtful; see the notes after them.", "work_of_adhesion_J_per_m2": 2.21, "work_to_part_J_per_m2": 2.21, "work_to_part_before_sides_relax_J_per_m2": 4.11, "work_to_part_by_PET_MAD_J_per_m2": null, "given_back_as_sides_relax_J_per_m2": null, "contact_angle_degrees": 104, "metal_surface_energy_J_per_m2": 2.91, "ceramic_surface_energy_mean_of_both_faces_J_per_m2": 2.9, "first_layer_above_highest_ceramic_atom_angstrom": 1.97, "first_layer_to_nearest_ceramic_atom": {"Ir–Si": {"least_angstrom": 2.3, "mean_angstrom": 2.85, "film_atoms": 14, "film_atoms_near_the_least": 5, "near_means_within_angstrom": 0.35}, "Ir–N": {"least_angstrom": 2.0, "mean_angstrom": 2.89, "film_atoms": 14, "film_atoms_near_the_least": 5, "near_means_within_angstrom": 0.35}}, "in_the_top_angstrom_of_a_cell_of_the_bare_face": "5 N and 3 Si, for the reconstruction under the film", "area_angstrom2": 86.9, "film_principal_strains": [0.0315, -0.0544], "angle_as_laid_between_film_shortest_in_plane_bond_and_face_shortest_repeat_degrees": 24.7, "k_mesh": [3, 3, 1], "electron_barrier_with_HSE06_edges_eV": 4.46, "ceramic_HSE06_gap_on_its_mesh_eV": 6.14, "barrier_range_over_the_middle_atoms_eV": 0.57, "barrier_definition": "The bulk's HSE06 conduction edge, lined up on the electrostatic potential at the slab's middle atoms, less the slab's r²SCAN+rVV10 Fermi level. The range is the span of those atoms' line-ups. That span is between single sites of a thin, relaxed slab, and isn't the mean's error. In 173 test designs the innermost atoms alone moved the mean by at most about 0.25 eV.", "crystals": ["Si₃N₄ is indexed in P31c, with a = 7.742 Å, c = 5.614 Å, as DFT relaxed it. It started from the Materials Project's entry mp-2245, which PET-MAD relaxed first."], "structure_relaxed_by_PET_MAD": {"cell_angstrom": [[-7.742, 5.614, 0.0], [-7.742, -5.614, 0.0], [0.0, 0.0, 31.875]], "elements": ["Si", "Si", "Si", "Si", "N", "N", "N", "N", "N", "N", "N", "N", "N", "N", "Si", "Si", "Si", "Si", "Si", "Si", "Si", "Si", "N", "N", "N", "N", "N", "N", "N", "N", "N", "N", "N", "N", "Si", "Si", "Si", "Si", "Si", "Si", "Si", "Si", "N", "N", "N", "N", "N", "N", "N", "N", "N", "N", "Si", "Si", "Si", "Si", "Si", "Si", "Si", "Si", "N", "N", "N", "N", "N", "N", "N", "N", "N", "N", "Si", "Si", "Si", "Si", "Si", "Si", "Si", "Si", "N", "N", "N", "N", "N", "N", "N", "N", "N", "N", "N", "N", "Si", "Si", "Si", "Si", "Si", "Si", "Si", "Si", "N", "N", "N", "N", "N", "N", "N", "N", "N", "N", "Si", "Si", "Si", "Si", "Ir", "Ir", "Ir", "Ir", "Ir", "Ir", "Ir", "Ir", "Ir", "Ir", "Ir", "Ir", "Ir", "Ir", "Ir", "Ir", "Ir", "Ir", "Ir", "Ir", "Ir", "Ir", "Ir", "Ir", "Ir", "Ir", "Ir", "Ir", "Ir", "Ir", "Ir", "Ir", "Ir", "Ir", "Ir", "Ir", "Ir", "Ir", "Ir", "Ir", "Ir", "Ir", "Ir", "Ir", "Ir", "Ir", "Ir", "Ir", "Ir", "Ir", "Ir", "Ir", "Ir", "Ir", "Ir", "Ir"], "positions_angstrom": [[-10.139, -2.974, 6.534], [-10.139, 2.64, 6.534], [-12.058, -1.124, 6.71], [-4.316, -1.124, 6.71], [-6.486, 2.674, 5.5], [-6.486, -2.94, 5.5], [-13.108, 0.078, 5.989], [-5.366, 0.078, 5.989], [-11.666, -2.646, 5.928], [-3.924, -2.646, 5.928], [-9.051, -4.205, 6.053], [-9.051, 1.409, 6.053], [-9.053, -1.675, 6.152], [-9.053, 3.94, 6.152], [-7.848, -2.92, 6.346], [-7.848, 2.694, 6.346], [-9.157, -0.114, 6.854], [-1.415, -0.114, 6.854], [-13.955, 0.022, 7.577], [-6.213, 0.022, 7.577], [-12.969, 1.82, 6.013], [-5.227, 1.82, 6.013], [-10.782, -0.17, 7.486], [-3.04, -0.17, 7.486], [-13.096, -1.355, 8.086], [-5.354, -1.355, 8.086], [-7.843, -0.031, 8.052], [-0.1, -0.031, 8.052], [-7.652, -2.879, 8.14], [-7.652, 2.735, 8.14], [-5.274, 1.491, 8.033], [-13.016, 1.491, 8.033], [-10.386, -3.182, 8.268], [-10.386, 2.432, 8.268], [-3.626, 1.061, 8.594], [-11.368, 1.061, 8.594], [-6.079, 2.876, 8.725], [-6.079, -2.738, 8.725], [-8.972, -2.937, 9.21], [-8.972, 2.677, 9.21], [-8.079, -0.091, 9.775], [-0.337, -0.091, 9.775], [-8.936, -4.313, 10.279], [-8.936, 1.302, 10.279], [-8.95, -1.525, 10.213], [-8.95, 4.09, 10.213], [-3.872, 0.802, 10.279], [-11.614, 0.802, 10.279], [-6.017, 2.644, 10.432], [-6.017, -2.97, 10.432], [-14.308, -0.189, 10.652], [-6.566, -0.189, 10.652], [-5.442, 1.1, 10.974], [-13.184, 1.1, 10.974], [-2.522, 1.1, 11.358], [-10.264, 1.1, 11.358], [-6.393, 3.907, 11.523], [-6.393, -1.707, 11.523], [-9.336, -1.728, 11.897], [-9.325, 3.88, 11.897], [-10.482, -2.998, 12.206], [-10.469, 2.615, 12.199], [-9.959, -0.196, 12.454], [-2.199, -0.204, 12.45], [-7.758, -2.041, 12.532], [-7.751, 3.576, 12.552], [-5.075, 1.316, 12.652], [-12.803, 1.313, 12.662], [-12.86, -1.49, 12.68], [-5.113, -1.504, 12.685], [-4.212, 2.742, 13.145], [-4.178, -2.874, 13.161], [-12.931, -0.073, 13.664], [-5.184, -0.074, 13.652], [-10.003, -0.054, 14.176], [-2.253, -0.08, 14.173], [-7.566, 3.903, 14.244], [-7.56, -1.701, 14.214], [-14.484, -0.175, 14.411], [-6.754, -0.158, 14.359], [-9.203, -1.48, 14.739], [-9.196, 4.12, 14.791], [-11.61, -0.077, 14.788], [-3.854, -0.047, 14.745], [-3.958, 2.79, 14.879], [-11.639, 2.767, 14.894], [-9.212, -4.264, 14.72], [-9.201, 1.347, 14.753], [-6.784, 2.642, 15.144], [-6.778, -2.973, 15.09], [-7.564, 1.088, 15.229], [-7.576, -4.506, 15.215], [-10.033, -2.859, 15.368], [-9.992, 2.735, 15.51], [-5.302, 2.75, 16.042], [-5.284, -2.829, 15.98], [-11.898, -0.066, 16.476], [-4.105, -0.083, 16.442], [-5.162, 1.241, 16.858], [-12.932, 1.26, 16.812], [-13.068, -1.315, 17.009], [-5.295, -1.306, 16.79], [-7.808, -5.086, 16.828], [-7.739, 0.412, 16.818], [-9.823, -3.053, 17.056], [-9.759, 2.384, 17.174], [-10.566, -0.232, 17.566], [-2.742, -0.22, 17.436], [-1.546, 0.998, 17.584], [-9.185, 0.841, 17.635], [-6.248, 0.001, 17.549], [-14.088, 0.187, 17.604], [-14.622, -3.468, 19.813], [-17.444, -3.027, 19.34], [-18.949, -5.209, 19.683], [-12.945, -1.548, 19.272], [-18.455, -0.639, 19.492], [-20.085, -2.68, 19.772], [-21.724, -4.718, 19.799], [-15.696, -1.096, 19.774], [-21.189, -0.236, 19.772], [-22.77, -2.295, 19.823], [-16.784, 1.445, 19.835], [-16.224, -5.566, 19.775], [-25.744, -1.975, 18.709], [-19.455, 1.844, 19.812], [-13.04, -2.983, 21.95], [-15.838, -2.586, 21.979], [-17.479, -4.608, 21.925], [-19.122, -6.618, 21.962], [-16.936, -0.177, 21.964], [-18.53, -2.199, 21.871], [-20.183, -4.218, 21.932], [-14.141, -0.599, 21.963], [-19.646, 0.19, 21.934], [-21.324, -1.788, 22.005], [-22.99, -3.793, 22.004], [-22.461, 0.621, 21.992], [-24.125, -1.407, 22.006], [-18.058, 2.238, 22.02], [-11.575, -2.497, 24.161], [-14.34, -2.096, 24.161], [-15.999, -4.101, 24.161], [-17.658, -6.106, 24.161], [-15.446, 0.31, 24.161], [-17.105, -1.695, 24.161], [-18.764, -3.7, 24.161], [-20.423, -5.705, 24.161], [-18.211, 0.711, 24.161], [-19.87, -1.294, 24.161], [-21.529, -3.299, 24.161], [-20.976, 1.112, 24.161], [-22.635, -0.893, 24.161], [-24.294, -2.898, 24.161], [-14.524, -3.567, 26.375], [-17.29, -3.166, 26.375], [-18.949, -5.171, 26.375], [-12.866, -1.562, 26.375], [-18.396, -0.76, 26.375], [-20.055, -2.765, 26.375], [-21.714, -4.77, 26.375], [-15.63, -1.16, 26.375], [-21.161, -0.358, 26.375], [-22.82, -2.364, 26.375], [-16.737, 1.246, 26.375], [-16.184, -5.572, 26.375], [-25.585, -1.963, 26.375], [-19.502, 1.647, 26.375]]}, "structure_relaxed_by_DFT": {"cell_angstrom": [[-7.742, 5.614, 0.0], [-7.742, -5.614, 0.0], [0.0, 0.0, 31.875]], "elements": ["Si", "Si", "Si", "Si", "N", "N", "N", "N", "N", "N", "N", "N", "N", "N", "Si", "Si", "Si", "Si", "Si", "Si", "Si", "Si", "N", "N", "N", "N", "N", "N", "N", "N", "N", "N", "N", "N", "Si", "Si", "Si", "Si", "Si", "Si", "Si", "Si", "N", "N", "N", "N", "N", "N", "N", "N", "N", "N", "Si", "Si", "Si", "Si", "Si", "Si", "Si", "Si", "N", "N", "N", "N", "N", "N", "N", "N", "N", "N", "Si", "Si", "Si", "Si", "Si", "Si", "Si", "Si", "N", "N", "N", "N", "N", "N", "N", "N", "N", "N", "N", "N", "Si", "Si", "Si", "Si", "Si", "Si", "Si", "Si", "N", "N", "N", "N", "N", "N", "N", "N", "N", "N", "Si", "Si", "Si", "Si", "Ir", "Ir", "Ir", "Ir", "Ir", "Ir", "Ir", "Ir", "Ir", "Ir", "Ir", "Ir", "Ir", "Ir", "Ir", "Ir", "Ir", "Ir", "Ir", "Ir", "Ir", "Ir", "Ir", "Ir", "Ir", "Ir", "Ir", "Ir", "Ir", "Ir", "Ir", "Ir", "Ir", "Ir", "Ir", "Ir", "Ir", "Ir", "Ir", "Ir", "Ir", "Ir", "Ir", "Ir", "Ir", "Ir", "Ir", "Ir", "Ir", "Ir", "Ir", "Ir", "Ir", "Ir", "Ir", "Ir"], "positions_angstrom": [[-10.139, -2.974, 6.534], [-10.139, 2.64, 6.534], [-12.058, -1.124, 6.71], [-4.316, -1.124, 6.71], [-6.486, 2.674, 5.5], [-6.486, -2.94, 5.5], [-13.108, 0.078, 5.989], [-5.366, 0.078, 5.989], [-11.666, -2.646, 5.928], [-3.924, -2.646, 5.928], [-9.051, -4.205, 6.053], [-9.051, 1.409, 6.053], [-9.053, -1.675, 6.152], [-9.053, 3.94, 6.152], [-7.848, -2.92, 6.346], [-7.848, 2.694, 6.346], [-9.157, -0.114, 6.854], [-1.415, -0.114, 6.854], [-13.955, 0.022, 7.577], [-6.213, 0.022, 7.577], [-12.969, 1.82, 6.013], [-5.227, 1.82, 6.013], [-10.782, -0.17, 7.486], [-3.04, -0.17, 7.486], [-13.096, -1.355, 8.086], [-5.354, -1.355, 8.086], [-7.843, -0.031, 8.052], [-0.1, -0.031, 8.052], [-7.652, -2.879, 8.14], [-7.652, 2.735, 8.14], [-5.274, 1.491, 8.033], [-13.016, 1.491, 8.033], [-10.386, -3.182, 8.268], [-10.386, 2.432, 8.268], [-3.626, 1.061, 8.594], [-11.368, 1.061, 8.594], [-6.079, 2.876, 8.725], [-6.079, -2.738, 8.725], [-8.972, -2.937, 9.21], [-8.972, 2.677, 9.21], [-8.079, -0.091, 9.775], [-0.337, -0.091, 9.775], [-8.936, -4.313, 10.279], [-8.936, 1.302, 10.279], [-8.95, -1.525, 10.213], [-8.95, 4.09, 10.213], [-3.872, 0.802, 10.279], [-11.614, 0.802, 10.279], [-6.017, 2.644, 10.432], [-6.017, -2.97, 10.432], [-14.308, -0.189, 10.652], [-6.566, -0.189, 10.652], [-5.442, 1.1, 10.974], [-13.184, 1.1, 10.974], [-2.522, 1.1, 11.358], [-10.264, 1.1, 11.358], [-6.393, 3.907, 11.523], [-6.393, -1.707, 11.523], [-9.337, -1.727, 11.894], [-9.325, 3.879, 11.894], [-10.481, -2.997, 12.206], [-10.467, 2.614, 12.201], [-9.962, -0.196, 12.457], [-2.206, -0.208, 12.449], [-7.759, -2.032, 12.532], [-7.751, 3.583, 12.554], [-5.075, 1.314, 12.652], [-12.802, 1.312, 12.663], [-12.859, -1.49, 12.677], [-5.114, -1.506, 12.689], [-4.214, 2.741, 13.137], [-4.176, -2.875, 13.16], [-12.929, -0.075, 13.659], [-5.182, -0.075, 13.651], [-10.0, -0.05, 14.176], [-2.251, -0.081, 14.168], [-7.566, 3.908, 14.244], [-7.557, -1.692, 14.209], [-14.482, -0.172, 14.406], [-6.753, -0.15, 14.355], [-9.198, -1.472, 14.74], [-9.194, 4.128, 14.799], [-11.61, -0.084, 14.784], [-3.851, -0.047, 14.745], [-3.963, 2.791, 14.875], [-11.637, 2.768, 14.894], [-9.211, -4.254, 14.69], [-9.205, 1.355, 14.755], [-6.784, 2.65, 15.15], [-6.778, -2.966, 15.085], [-7.565, 1.097, 15.218], [-7.578, -4.496, 15.189], [-10.033, -2.855, 15.341], [-9.989, 2.744, 15.52], [-5.3, 2.749, 16.047], [-5.285, -2.83, 15.975], [-11.908, -0.063, 16.469], [-4.104, -0.088, 16.441], [-5.162, 1.237, 16.852], [-12.942, 1.255, 16.796], [-13.073, -1.315, 17.038], [-5.296, -1.311, 16.79], [-7.817, -5.074, 16.798], [-7.744, 0.417, 16.8], [-9.858, -3.062, 17.033], [-9.746, 2.394, 17.199], [-10.586, -0.211, 17.573], [-2.752, -0.215, 17.463], [-1.543, 0.999, 17.579], [-9.184, 0.839, 17.633], [-6.261, 0.0, 17.535], [-14.107, 0.178, 17.582], [-14.663, -3.499, 19.762], [-17.387, -3.037, 19.386], [-18.948, -5.212, 19.661], [-12.948, -1.568, 19.335], [-18.454, -0.642, 19.504], [-20.095, -2.68, 19.723], [-21.733, -4.714, 19.764], [-15.651, -1.107, 19.722], [-21.205, -0.226, 19.755], [-22.742, -2.312, 19.776], [-16.767, 1.455, 19.815], [-16.239, -5.614, 19.751], [-25.708, -1.966, 18.67], [-19.41, 1.826, 19.774], [-13.043, -3.009, 21.882], [-15.842, -2.599, 21.908], [-17.48, -4.617, 21.88], [-19.131, -6.624, 21.896], [-16.926, -0.183, 21.916], [-18.55, -2.194, 21.82], [-20.178, -4.227, 21.87], [-14.15, -0.614, 21.907], [-19.641, 0.193, 21.877], [-21.322, -1.797, 21.952], [-22.973, -3.805, 21.954], [-22.479, 0.612, 21.944], [-24.116, -1.425, 21.959], [-18.069, 2.235, 21.981], [-11.572, -2.512, 24.112], [-14.337, -2.111, 24.112], [-15.996, -4.116, 24.112], [-17.655, -6.121, 24.112], [-15.443, 0.295, 24.112], [-17.102, -1.71, 24.112], [-18.761, -3.715, 24.112], [-20.42, -5.72, 24.112], [-18.208, 0.696, 24.112], [-19.867, -1.309, 24.112], [-21.526, -3.314, 24.112], [-20.973, 1.098, 24.112], [-22.632, -0.908, 24.112], [-24.291, -2.913, 24.112], [-14.521, -3.581, 26.326], [-17.286, -3.18, 26.326], [-18.946, -5.185, 26.326], [-12.862, -1.576, 26.326], [-18.392, -0.774, 26.326], [-20.052, -2.779, 26.326], [-21.711, -4.784, 26.326], [-15.627, -1.175, 26.326], [-21.158, -0.373, 26.326], [-22.817, -2.378, 26.326], [-16.734, 1.231, 26.326], [-16.18, -5.586, 26.326], [-25.582, -1.977, 26.326], [-19.498, 1.632, 26.326]]}, "notes_on_the_results": {"warnings": ["The first layer has been pulled out of shape. For 1 of its 14 Ir, the nearest atom of the film's other layers is 3.56 Å away, against 2.66 Å as it was laid. Parting the film just behind that layer wasn't calculated.", "The film lies on a reconstruction that, when bare, is 0.28 J/m² above the other. The work to part assumes that the face has time to rebuild as it's bared, and would be 2.49 J/m² if it hadn't. A film that is laid cold may stay on the lower reconstruction, where it takes 1.30 J/m² to part.", "The face's reconstructions come from short searches, so the film or the bare face may prefer yet another."], "why_null": "work_to_part_by_PET_MAD_J_per_m2 and given_back_as_sides_relax_J_per_m2 weren't calculated for the slabs that give the work to part."}, "run_times": ["search of a film's placings with PET-MAD (168 atoms): 224 s on 16 vCPUs (AMD EPYC).", "r²SCAN+rVV10 relaxation of a slab, 5 runs (56 to 168 atoms): 36 to 3,429 s each on 16 vCPUs (AMD EPYC, Intel Xeon).", "r²SCAN+rVV10 single point of a bare slab, 2 runs (112 atoms): 32 to 38 s each on 16 vCPUs (AMD EPYC).", "r²SCAN+rVV10 single point of a bare film in the DFT code, 2 runs (56 atoms): 60 to 62 s each on 16 vCPUs (AMD EPYC).", "r²SCAN+rVV10 single point of a joined cell, 2 runs (168 atoms): 107 to 209 s each on 16 vCPUs (AMD EPYC, Intel Xeon).", "r²SCAN+rVV10 single point of a crystal (28 atoms): 13 s on 16 vCPUs (Intel Xeon).", "HSE06 single point of a crystal (28 atoms): 31 s on 16 vCPUs (AMD EPYC).", "search of a film's placings with PET-MAD (168 atoms): 156 s on 16 vCPUs (AMD EPYC).", "r²SCAN+rVV10 relaxation of a joined cell (168 atoms): 553 s on 16 vCPUs (Intel Xeon).", "r²SCAN+rVV10 relaxation of a bare slab, 2 runs (112 atoms): 98 to 599 s each on 16 vCPUs (AMD EPYC, Intel Xeon).", "r²SCAN+rVV10 relaxation of a bare film in the DFT code, 2 runs (56 atoms): 295 to 304 s each on 16 vCPUs (AMD EPYC, Intel Xeon)."]}